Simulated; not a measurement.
{"formula": "Cu2HgI4", "space_group": "I-42m", "property": "infrared spectrum", "method": {"name": "r²SCAN+rVV10, from the harmonic vibrations at Γ and the Born charges, with the response to a field in r²SCAN", "program": "dft", "known_error": "In our tests of r²SCAN on 200 measured infrared and Raman lines of 41 crystals, half of the frequencies were within 1.6% and nine in ten within 7%, soft ones worst, but no intensity was compared with a measurement."}, "notes": ["By symmetry, the optical modes are 2A1 + 2B1, seen in Raman spectra alone; 3B2 + 5E, seen in both Raman and infrared spectra; and A2, seen in neither.", "Only a few kinds of bond are examined in naming a mode's motion, so it may also stretch others.", "The lines are at their harmonic, transverse frequencies. Stability away from Γ wasn't calculated. Intensities are areas, averaged over directions and for a mole of the formula as it's written. A relative one has the largest as 100, and is null where symmetry forbids the line. Brackets give the direction of the field that is absorbed. Only the main shares of the kinetic energy are given.", "The values leave out spin–orbit coupling.", "The remaining notes are on the crystal's structure and ground state.", "r²SCAN binds monovalent Cu in halides too weakly against divalent Cu and the metal, by 0.3 to 0.5 eV for each Cu atom in our tests against measurement. So it makes the real CuCl, CuBr and CuI unstable, and halides with less Cu too stable.", "r²SCAN+rVV10 puts Cu's and Ag's filled d levels too high, so such a compound's gap is typically 1 to 2 eV too narrow, and can close.", "With spin–orbit coupling a gap in r²SCAN+rVV10 is usually too narrow, so it needn't be nearer the real one than the gap without."], "structure": {"cell": {"a": 6.03, "c": 12.348}, "sites": [["Cu", "4d", 0, 0.5, 0.25], ["Hg", "2a", 0, 0, 0], ["I", "8i", 0.2273, 0.2273, 0.3692]], "relaxed_in": "r²SCAN+rVV10", "starting_structure": "a measured one from the Crystallography Open Database"}, "values": {"infrared_active_lines": 8, "strongest_line_cm-1": 115, "its_intensity_km_per_mol": 180, "total_intensity_km_per_mol": 351, "highest_polar_longitudinal_frequency_cm-1": 142, "lines": [{"frequency_cm-1": 36, "symmetry": "E (⊥ c)", "relative_intensity": 3, "raman_active": true, "kinetic_energy": "Hg 45%, I 36%, Cu 19%"}, {"frequency_cm-1": 52, "symmetry": "B2 (∥ c)", "relative_intensity": 13, "raman_active": true, "kinetic_energy": "Hg 55%, I 43%"}, {"frequency_cm-1": 52, "symmetry": "E (⊥ c)", "relative_intensity": 3, "raman_active": true, "kinetic_energy": "I 70%, Cu 29%"}, {"frequency_cm-1": 56, "symmetry": "B1", "relative_intensity": null, "raman_active": true, "kinetic_energy": "Cu 54%, I 46%"}, {"frequency_cm-1": 90, "symmetry": "A1", "relative_intensity": null, "raman_active": true, "kinetic_energy": "I 100%"}, {"frequency_cm-1": 115, "symmetry": "E (⊥ c)", "relative_intensity": 100, "raman_active": true, "kinetic_energy": "I 44%, Cu 30%, Hg 26%"}, {"frequency_cm-1": 121, "symmetry": "A2", "relative_intensity": null, "raman_active": false, "kinetic_energy": "I 100%"}, {"frequency_cm-1": 125, "symmetry": "A1", "relative_intensity": null, "raman_active": true, "kinetic_energy": "I 100%"}, {"frequency_cm-1": 128, "symmetry": "B2 (∥ c)", "relative_intensity": 45, "raman_active": true, "kinetic_energy": "I 77%, Hg 18%"}, {"frequency_cm-1": 131, "symmetry": "B2 (∥ c)", "relative_intensity": 9, "raman_active": true, "kinetic_energy": "Cu 77%, I 20%", "motion": "stretches Cu–I"}, {"frequency_cm-1": 135, "symmetry": "E (⊥ c)", "relative_intensity": 9, "raman_active": true, "kinetic_energy": "Cu 61%, I 38%", "motion": "stretches Cu–I"}, {"frequency_cm-1": 138, "symmetry": "E (⊥ c)", "relative_intensity": 13, "raman_active": true, "kinetic_energy": "I 51%, Cu 45%", "motion": "stretches Cu–I"}, {"frequency_cm-1": 145, "symmetry": "B1", "relative_intensity": null, "raman_active": true, "kinetic_energy": "I 54%, Cu 46%", "motion": "stretches Cu–I"}]}, "ground_state": {"method": "r²SCAN+rVV10", "program": "dft", "energy_above_hull_meV_per_atom": 5, "magnetic_order": "none"}, "notes_on_the_results": {"notes": ["The Born charges, as means over directions and each element's atoms, are 1.02 for Cu, 2.68 for Hg and −1.18 for I. A line's dipole needn't follow from the mean Born charges, since their principal values run from −1.77 to −0.69 for I."]}, "run_times": {"this_property": ["r²SCAN+rVV10 finite-difference Γ-point phonons with their ground state (7 atoms, 5×5×5 k-mesh): 46 s on 16 vCPUs (AMD EPYC).", "r²SCAN DFPT permittivity and Born charges with their ground state (7 atoms, 5×5×5 k-mesh, 7×7×7 k-mesh for the density and further k-points of its own for the field's response): 41 s on 16 vCPUs (AMD EPYC).", "Together these used 23 vCPU-minutes."]}}